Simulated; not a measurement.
{"material": "amorphous Nb₀.₆Hf₀.₄O₁.₉₇N₀.₂₂ on GaN", "family": "amorphous insulators on GaN and silicon carbide", "design": {"channel": "GaN", "host": "Nb", "guest": "Hf", "share": 0.4, "nitrogen": 0.1}, "what": "one cell of amorphous Nb₀.₆Hf₀.₄O₁.₉₇N₀.₂₂", "formula": "Hf13Nb19N7O63", "method": "Quenched from the melt with the learned potential PET-MAD, which also gave the vibrations, and relaxed with its cell in r²SCAN (our DFT code). The gap with vibrations is from one snapshot, so its difference from the gap at rest is noisy. A gap is at Γ. It passes over one filled level for every 20 anions, and up to as many empty ones that are spread over fewer than ten atoms. The optical permittivity is from r²SCAN in VASP.", "check_against_measurements": {"summary": "Barriers for holes were compared with 18 photoemission values from three groups, mostly of simple oxides on GaN. A change of insulator within one group's values was 0.63 eV off, against 1.03 eV for predicting no change, but among the metal oxides alone it was hardly better than predicting no change. Barriers for electrons failed the same check (1.6 eV off, no better than no change), and oxynitrides, the interface's own dipole and the other properties are unchecked.", "properties": {"barrier for holes": {"bar": "missed, with an error in a change of 0.63 eV, where 0.5 was allowed and predicting no change gives 1.03", "least_change_taken_as_resolved": "0.65 eV"}}, "failed": {"barrier for electrons": "an error in a change of 1.63 eV, against a bar of 0.50 and 1.60 for predicting no change"}}, "known_limit": "Against 12 measured cases on GaN and SiC, ten of this method's conduction edges were within about 0.8 eV, as often high as low. MgO's was about 3 eV too low, and that of an oxide of Al and Ti 1.5 eV too high. So a change in the barrier for electrons between insulators was no better than predicting none.", "caveats": ["By our own rule, a cell is partly crystallised if its cations' strongest Bragg peak is over half a perfect crystal's. Glassy ones have 0.15 to 0.4 of it, and some lie between.", "The hybrid's gaps of these glasses can miss those of real films by about 2 eV either way. Silica's is 9.9 eV against a measured 8.9 (Afanas'ev and Stesmans, 2000), and MgO's barriers on GaN are 2.3 eV for holes and 0.1 for electrons, against a measured 1.2 and 2.8 (Supardan and colleagues, 2019)."], "quench_ps": 13.8, "partly_crystallised": false, "gap_ev": {"r2scan": 3.218, "hse06": 4.16, "dielectric_dependent_pbe0": 4.771, "dielectric_dependent_pbe0_with_vibrations": 4.535}, "cations": {"Hf": {"anions_around": 6.538, "median_bond_angstrom": 2.139}, "Nb": {"anions_around": 5.474, "median_bond_angstrom": 1.973}}, "largest_force_left_ev_angstrom": 0.209, "structure_from_learned_potential": {"lattice_angstrom": [[11.717, 0.0, 0.0], [0.0, 11.717, 0.0], [0.0, 0.0, 11.717]], "sites_fractional": [["O", 0.1912, 0.0154, 0.3938], ["O", 0.3122, 0.6028, 0.0001], ["O", 0.7216, 0.7071, 0.2753], ["N", 0.6217, 0.7512, 0.7234], ["Nb", 0.6933, 0.5966, 0.7647], ["O", 0.6958, 0.7269, 0.0471], ["N", 0.8791, 0.3611, 0.0183], ["O", 0.4852, 0.8068, 0.2389], ["O", 0.9877, 0.9669, 0.4877], ["Nb", 0.9049, 0.5029, 0.5751], ["Hf", 0.629, 0.7983, 0.907], ["Hf", 0.0142, 0.5527, 0.3376], ["O", 0.3289, 0.0705, 0.6242], ["O", 0.0805, 0.1875, 0.9991], ["Hf", 0.1628, 0.5742, 0.0948], ["O", 0.2083, 0.3881, 0.1125], ["O", 0.2494, 0.7145, 0.2011], ["Hf", 0.0451, 0.3291, 0.0845], ["O", 0.2959, 0.6533, 0.607], ["O", 0.1731, 0.8625, 0.5914], ["O", 0.3243, 0.7962, 0.4096], ["O", 0.1749, 0.535, 0.2733], ["O", 0.2437, 0.8211, 0.9877], ["O", 0.6233, 0.0193, 0.0188], ["Nb", 0.5441, 0.398, 0.6566], ["O", 0.3673, 0.8178, 0.7564], ["Hf", 0.921, 0.5548, 0.0113], ["Nb", 0.1494, 0.6946, 0.6219], ["O", 0.3709, 0.5425, 0.4045], ["O", 0.4296, 0.3673, 0.2295], ["O", 0.7645, 0.5755, 0.6208], ["O", 0.9068, 0.0767, 0.2798], ["N", 0.1099, 0.9824, 0.8171], ["O", 0.854, 0.2123, 0.4811], ["Nb", 0.2757, 0.0285, 0.2432], ["Hf", 0.4652, 0.7373, 0.6419], ["O", 0.409, 0.994, 0.3619], ["Hf", 0.3708, 0.149, 0.7619], ["Nb", 0.2561, 0.6582, 0.3616], ["Nb", 0.0843, 0.1446, 0.8434], ["O", 0.6047, 0.5319, 0.3089], ["O", 0.2652, 0.1791, 0.2121], ["Nb", 0.2356, 0.8679, 0.8432], ["N", 0.7533, 0.2817, 0.2366], ["O", 0.5746, 0.3852, 0.4989], ["Nb", 0.6491, 0.6181, 0.1575], ["Nb", 0.7905, 0.8443, 0.7018], ["Hf", 0.0275, 0.9549, 0.6499], ["Nb", 0.3507, 0.3039, 0.1239], ["O", 0.4346, 0.1668, 0.0645], ["O", 0.0307, 0.569, 0.6414], ["O", 0.667, 0.894, 0.3758], ["O", 0.8199, 0.5188, 0.8629], ["O", 0.7849, 0.5265, 0.1266], ["O", 0.9463, 0.805, 0.6871], ["O", 0.5629, 0.6118, 0.8829], ["O", 0.9642, 0.4294, 0.442], ["O", 0.8526, 0.0035, 0.6759], ["N", 0.5128, 0.5519, 0.6388], ["O", 0.9515, 0.2462, 0.8089], ["O", 0.0356, 0.6737, 0.0442], ["O", 0.1391, 0.9678, 0.1937], ["Nb", 0.7341, 0.3569, 0.098], ["Hf", 0.3766, 0.7738, 0.0986], ["O", 0.7011, 0.9349, 0.8246], ["Nb", 0.4626, 0.032, 0.9896], ["O", 0.4276, 0.303, 0.704], ["O", 0.4049, 0.3823, 0.9845], ["O", 0.4809, 0.8491, 0.9717], ["O", 0.5183, 0.1096, 0.8482], ["O", 0.7663, 0.8121, 0.5482], ["O", 0.3676, 0.957, 0.126], ["O", 0.3319, 0.0158, 0.8827], ["O", 0.068, 0.4703, 0.9756], ["O", 0.7405, 0.1951, 0.7558], ["O", 0.2211, 0.2142, 0.8106], ["O", 0.9926, 0.5061, 0.1752], ["O", 0.7911, 0.7231, 0.8303], ["O", 0.6927, 0.2613, 0.9633], ["O", 0.8788, 0.6313, 0.433], ["Hf", 0.8786, 0.1807, 0.6472], ["Nb", 0.5236, 0.5365, 0.4394], ["O", 0.8506, 0.0785, 0.9394], ["O", 0.6599, 0.4187, 0.7696], ["O", 0.8689, 0.3717, 0.6576], ["N", 0.1173, 0.6671, 0.4415], ["Nb", 0.879, 0.2268, 0.3209], ["O", 0.9251, 0.828, 0.3094], ["Nb", 0.5147, 0.8583, 0.3816], ["Hf", 0.024, 0.9668, 0.3274], ["Nb", 0.4625, 0.5325, 0.9907], ["Hf", 0.3047, 0.952, 0.5091], ["N", 0.4886, 0.6329, 0.116], ["O", 0.1519, 0.7363, 0.7772], ["O", 0.4653, 0.885, 0.5501], ["O", 0.54, 0.7008, 0.4658], ["Hf", 0.8112, 0.3405, 0.8478], ["O", 0.0083, 0.2852, 0.2492], ["O", 0.0407, 0.1294, 0.6597], ["Nb", 0.8009, 0.7761, 0.3906], ["Nb", 0.7105, 0.0939, 0.8962], ["O", 0.6006, 0.4617, 0.0702]]}, "structure_after_r2scan": {"lattice_angstrom": [[11.384, 0.084, -0.219], [0.084, 11.726, 0.138], [-0.219, 0.138, 11.701]], "sites_fractional": [["O", 0.1785, 0.0173, 0.385], ["O", 0.3381, 0.5995, 0.0263], ["O", 0.7052, 0.7454, 0.285], ["N", 0.6206, 0.7472, 0.7385], ["Nb", 0.7008, 0.5873, 0.7571], ["O", 0.7628, 0.6852, 0.0407], ["N", 0.8792, 0.3613, 0.0331], ["O", 0.4841, 0.8181, 0.2447], ["O", 0.9337, 0.9147, 0.4711], ["Nb", 0.9017, 0.5097, 0.5414], ["Hf", 0.6421, 0.7597, 0.9312], ["Hf", 0.9807, 0.6138, 0.2974], ["O", 0.3248, 0.0886, 0.616], ["O", 0.075, 0.1864, 0.004], ["Hf", 0.1675, 0.5732, 0.1094], ["O", 0.2132, 0.3897, 0.1063], ["O", 0.2722, 0.7064, 0.2072], ["Hf", 0.0502, 0.3109, 0.1222], ["O", 0.2762, 0.6644, 0.5714], ["O", 0.1633, 0.8868, 0.5871], ["O", 0.3234, 0.8161, 0.4022], ["O", 0.155, 0.5586, 0.2955], ["O", 0.2491, 0.8104, 0.9801], ["O", 0.639, 0.0406, 0.018], ["Nb", 0.5312, 0.4005, 0.6619], ["O", 0.3649, 0.8182, 0.7506], ["Hf", 0.9143, 0.5622, 0.0309], ["Nb", 0.1266, 0.7075, 0.6071], ["O", 0.3738, 0.5475, 0.3997], ["O", 0.4391, 0.3442, 0.2375], ["O", 0.7543, 0.5694, 0.6124], ["O", 0.9164, 0.0254, 0.2715], ["N", 0.0953, 0.9814, 0.8121], ["O", 0.8288, 0.176, 0.4652], ["Nb", 0.2705, 0.0247, 0.2341], ["Hf", 0.4679, 0.7434, 0.6417], ["O", 0.4055, 0.0091, 0.3566], ["Hf", 0.3619, 0.1514, 0.7612], ["Nb", 0.2483, 0.6746, 0.3745], ["Nb", 0.0664, 0.1437, 0.8531], ["O", 0.6161, 0.5397, 0.3223], ["O", 0.2435, 0.1748, 0.1908], ["Nb", 0.233, 0.8689, 0.8375], ["N", 0.7428, 0.2246, 0.2181], ["O", 0.5613, 0.387, 0.5074], ["Nb", 0.6817, 0.6268, 0.192], ["Nb", 0.7865, 0.838, 0.7138], ["Hf", 0.0127, 0.96, 0.6467], ["Nb", 0.3579, 0.2962, 0.1225], ["O", 0.4325, 0.1618, 0.0591], ["O", 0.0354, 0.5702, 0.6162], ["O", 0.6675, 0.9252, 0.3866], ["O", 0.8218, 0.5079, 0.8661], ["O", 0.8317, 0.5545, 0.2022], ["O", 0.9447, 0.8002, 0.6781], ["O", 0.5714, 0.591, 0.8823], ["O", 0.9522, 0.4658, 0.4049], ["O", 0.8357, 0.0012, 0.6855], ["N", 0.5045, 0.5572, 0.6416], ["O", 0.9544, 0.2601, 0.7919], ["O", 0.021, 0.6747, 0.1362], ["O", 0.1434, 0.9375, 0.1905], ["Nb", 0.7298, 0.3259, 0.0946], ["Hf", 0.3889, 0.7744, 0.0998], ["O", 0.7134, 0.9121, 0.8561], ["Nb", 0.4741, 0.0279, 0.9853], ["O", 0.4142, 0.3095, 0.7176], ["O", 0.4296, 0.3834, 0.9986], ["O", 0.5025, 0.859, 0.9766], ["O", 0.5235, 0.1015, 0.8387], ["O", 0.7417, 0.8124, 0.5619], ["O", 0.3667, 0.9586, 0.1186], ["O", 0.3326, 0.0116, 0.8764], ["O", 0.0692, 0.5558, 0.9651], ["O", 0.7335, 0.1982, 0.7505], ["O", 0.2074, 0.2068, 0.8152], ["O", 0.0194, 0.471, 0.1615], ["O", 0.8053, 0.7081, 0.8273], ["O", 0.6888, 0.2542, 0.9555], ["O", 0.8612, 0.6574, 0.4444], ["Hf", 0.8625, 0.1935, 0.6314], ["Nb", 0.5249, 0.5453, 0.4488], ["O", 0.8694, 0.0935, 0.9179], ["O", 0.664, 0.4122, 0.7628], ["O", 0.8654, 0.3675, 0.6105], ["N", 0.0999, 0.7305, 0.4244], ["Nb", 0.87, 0.1694, 0.3119], ["O", 0.9191, 0.7928, 0.2873], ["Nb", 0.5135, 0.8717, 0.3854], ["Hf", 0.0394, 0.9082, 0.3262], ["Nb", 0.4889, 0.5326, 0.0078], ["Hf", 0.2992, 0.9661, 0.5078], ["N", 0.543, 0.6692, 0.0903], ["O", 0.1533, 0.7424, 0.7614], ["O", 0.4642, 0.8965, 0.5519], ["O", 0.5351, 0.7116, 0.47], ["Hf", 0.8124, 0.3353, 0.8546], ["O", 0.0043, 0.2474, 0.2699], ["O", 0.0224, 0.1278, 0.6334], ["Nb", 0.8051, 0.8151, 0.4122], ["Nb", 0.7189, 0.0787, 0.8786], ["O", 0.6318, 0.4641, 0.0986]]}, "run_times": ["r²SCAN and HSE06 on the channel's crystal in our DFT code (4 atoms): 11 s on 16 vCPUs (Intel Xeon).", "melt, quench and vibrations of the glass with PET-MAD, 6 runs (102 atoms): 1,365 to 2,168 s each on 4 vCPUs (AMD EPYC, Intel Xeon).", "r²SCAN relaxation of the glass in our DFT code, 6 runs (102 atoms): 364 to 1,121 s each on 16 vCPUs (AMD EPYC, Intel Xeon).", "levels of the glass in our DFT code, once with HSE06 and twice with dielectric-dependent PBE0, 6 runs (102 atoms): 673 to 873 s each on 16 vCPUs (Intel Xeon).", "melt and quench of the insulator on the channel with PET-MAD, 10 runs (282 atoms): 550 to 1,756 s each on 16 vCPUs (AMD EPYC, Intel Xeon).", "r²SCAN relaxation of the stack in our DFT code, 10 runs (372 atoms): 500 to 2,485 s each on 16 vCPUs (AMD EPYC, Intel Xeon)."]}